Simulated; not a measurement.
{"formula": "CaRhBi2", "space_group": "Cmcm", "property": "electric field gradients and quadrupole couplings", "method": {"name": "r²SCAN+rVV10", "program": "dft", "known_error": "In our tests on 74 crystals, 83 quadrupole couplings of various elements lay typically 10% from the measured ones, and within 25% four times in five, though small ones can be far off."}, "notes": ["The gradients are for atoms at rest. Vzz is the tensor's principal value of largest size. A coupling is the size of eQVzz/h, for the isotope's tabulated quadrupole moment Q (Stone, IAEA, INDC(NDS)-0833, 2021, and for Bi arXiv:2503.19488). The gradients are calculated with harder PAW data than usual, which can change the gradients at elements other than Bi by about a tenth.", "Spin–orbit coupling is left out, which can move the gradients at and beside Bi. In our tests it moved some heavy elements' by next to nothing, and Bi's in Bi₂Se₃ by over half."], "caution": "Some of these results are doubtful; see the notes after them.", "values": {"sites": {"Ca": {"Vzz_1e21_V_per_m2": -2.13, "asymmetry": 0.81, "isotope": "43Ca", "quadrupole_coupling_size_MHz": 2.1, "highest_NQR_line_MHz": 0.419}, "Rh": {"Vzz_1e21_V_per_m2": 3.33, "asymmetry": 0.3}, "Bi": {"Vzz_1e21_V_per_m2": 44.7, "asymmetry": 0.1, "Vzz_axis": "at 83° to its shortest bond (to Rh)", "isotope": "209Bi", "quadrupole_coupling_size_MHz": 456, "highest_NQR_line_MHz": 76.0}}}, "structure": {"cell": {"a": 4.296, "b": 11.51, "c": 7.98}, "sites": [["Ca", "4c", 0, 0.0717, 0.25], ["Rh", "4c", 0, 0.7992, 0.25], ["Bi", "8f", 0, 0.3577, 0.0406]], "relaxed_in": "r²SCAN+rVV10", "starting_structure": "a calculated one from the Alexandria database"}, "ground_state": {"method": "r²SCAN+rVV10", "program": "dft", "energy_above_hull_meV_per_atom": 55, "magnetic_order": "none"}, "notes_on_the_results": {"notes": ["Among the atoms of Bi, Vzz lies along 2 different directions.", "By Löwdin's projections, Bi's p orbital along the axis of Vzz holds 1.01 electrons, and the two across it 1.19 each on average. These counts move charge from anions to cations, so they compare only between sites with like neighbours, and to about 0.03 electron. In our tests an imbalance of under 0.2 electron followed the gradient poorly.", "At Ca and Rh, a coarser mesh of k-points may change the gradient by up to a quarter, or by 0.04 × 10²¹ V/m² where it is small.", "Where the asymmetry is near 1, Vzz's sign and axis say little.", "The remaining notes are on the crystal's structure and ground state.", "Another structure of this formula, one from Alexandria in space group P4/nmm, lies 22 meV per atom below the crystal."]}, "run_times": {"this_property": ["r²SCAN+rVV10 single point with electric field gradients, 2 runs (8 atoms, 800 eV cutoff): 38 s (960 k-points) and 65 s (2,100 k-points) on 16 vCPUs (AMD EPYC).", "r²SCAN+rVV10 single point (8 atoms, 540 k-points): 13 s on 16 vCPUs (AMD EPYC).", "Together these used 31 vCPU-minutes."]}}